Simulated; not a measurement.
{"formula": "Mg2GaVN4", "space_group": "Pmn2_1", "property": "surface energy and band edges", "of": {"face": "(1 0 0)", "termination": "half a plane of Mg2N2, with GaVN2 at 1.57 Å, Mg2N2 at 3.18 Å and GaVN2 at 4.79 Å beneath it as cut"}, "method": {"name": "r²SCAN on a slab, with HSE06 for the band edges that are marked so", "program": "dft", "known_error": "In our tests on ten faces, ionisation energies were on average 0.4 eV off in HSE06 and 0.8 in r²SCAN, and up to 1.1 and 1.7 too low (MgO), and seven faces' affinities 0.3 and 0.4 eV off on average, and up to 0.9 and 1.2; the surface energy is untested."}, "notes": ["The band edges are the crystal's own, and leave out the face's states in the gap.", "The cut leaves half of one plane on each side, and a face that ends in a whole plane can have very different values.", "The cut breaks 13.6 Mg–N (2.06 to 2.08 Å) and 6.8 Ga–N (1.97 Å) bonds per nm², for the two new faces together.", "The slab is bare and stoichiometric. A learned potential (PET-OMat) chose its cut and starting positions, from which r²SCAN relaxed it, with its middle held. A reconstruction may have been missed.", "The remaining notes are on the crystal's structure and ground state.", "The gap in r²SCAN is typically 20 to 30% too narrow, by our tests."], "caution": "Some of these results are doubtful; see the notes after them.", "values": {"surface_energy_J_per_m2": 2.17, "ionisation_energy_eV": 4.82, "electron_affinity_eV": 2.13, "ionisation_energy_hse06_eV": 5.29, "electron_affinity_hse06_eV": 1.66, "gap_at_face_eV": 2.44, "filled_surface_states_above_valence_top_eV": 0.11, "empty_surface_states_below_conduction_bottom_eV": 0.14, "tensile_surface_stress_averaged_over_directions_N_per_m": 2.9, "outer_atoms_move_out_from_slab_middle_A": {"N": {"least": -0.93, "greatest": -0.05}, "Mg": {"least": -0.74, "greatest": -0.12}}}, "structure": {"cell": {"a": 6.43, "b": 5.715, "c": 5.151}, "sites": [["Mg", "4b", 0.2495, 0.1711, 0], ["Ga", "2a", 0, 0.3408, 0.4946], ["V", "2a", 0, 0.6642, 0.9921], ["N", "2a", 0, 0.3711, 0.1166], ["N", "2a", 0, 0.6503, 0.6464], ["N", "4b", 0.2395, 0.8167, 0.0913]], "relaxed_in": "r²SCAN", "starting_structure": "a calculated one from the Alexandria database", "slab": {"atoms": 96, "thickness_A": 19.3, "surface_cell": {"a": 5.72, "b": 10.3, "gamma": 90.0}}}, "ground_state": {"method": "r²SCAN", "program": "dft", "energy_above_hull_meV_per_atom": 31, "magnetic_order": "none"}, "notes_on_the_results": {"notes": ["Relaxing forms new Ga–N bonds of 2.02 Å in place of severed ones, and doubles the face's cell.", "It moves N atoms by up to 1.6 Å, so the values are of a face that has rearranged, and may no longer end as it was cut.", "Another cut of this face, which the learned potential puts about as low or lower, wasn't calculated to the end or failed a check."]}, "run_times": {"this_property": ["The learned potential PET-OMat, first guess at the structure, which DFT may not use (16 atoms): 9 s on 4 vCPUs (AMD EPYC).", "The learned potential PET-OMat, screening and relaxations of candidate slabs, 3 runs (at most 128 atoms): from 1.7 min (1 face) to 6.9 min (13 faces) on 16 vCPUs, summing to 12 min.", "r²SCAN relaxation in a fixed cell, 6 runs (cell with vacuum): from 22 s (32 atoms, 12 k-points, 5 steps) to 78 s (96 atoms, 6 k-points, 6 steps) on 16 vCPUs (Intel Xeon), summing to 5.0 min.", "r²SCAN single point, 7 runs: from 17 s (16 atoms, 80 k-points) to 40 s (32 atoms, 16 k-points, cell with vacuum) on 4 vCPUs (Intel Xeon), summing to 2.9 min.", "r²SCAN single point, 9 runs: from 19 s (48 atoms, 12 k-points, cell with vacuum) to 4.0 min (48 atoms, 110 k-points, cell with vacuum) on 16 vCPUs (Intel Xeon), summing to 10 min.", "r²SCAN single point with band energies, 3 runs (bands at 22 k-points, cell with vacuum): from 74 s (48 atoms, 16 k-points) to 2.7 min (80 atoms, 12 k-points) on 16 vCPUs (Intel Xeon), summing to 6.5 min.", "r²SCAN single point with band energies, 2 runs (16 atoms, bands at 1 k-point): 13 s (36 k-points) and 15 s (54 k-points) on 4 vCPUs (Intel Xeon).", "HSE06 single point with band energies (16 atoms, 54 k-points, bands at 6 k-points): 32 s on 16 vCPUs (Intel Xeon).", "HSE06 single point, 3 runs (6 k-points, cell with vacuum): from 45 s (32 atoms) to 1.9 min (64 atoms) on 16 vCPUs, summing to 4.6 min.", "Together these used 11 vCPU-hours.", "These runs were for 4 cuts of its faces together."]}}